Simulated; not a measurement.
{"formula": "Mg3Mn3O4(BO3)2", "space_group": "P1", "property": "magnetic ground state among collinear orders", "method": {"name": "r²SCAN+U (U = 1.7 eV on Mn)", "program": "dft", "known_error": "On oxides and halides with a U in our tests, it told rightly whether a magnet has a net moment or is an antiferromagnet in 158 of 184, missed measured ordered moments by 0.3 μB on average, and gave an order to 10 of 11 that really have none. Its competing phases and elements may have used one too. Put on one zero, their energies agreed within 0.13 meV per atom in nine of ten, but about one magnetic run in fifty ended in another state."}, "notes": ["The moments are spins alone, and a site's is that within a sphere whose radius is about 0.4 of its atom's shortest bond.", "A label such as Mn3 counts that element's sites, in the structure's order.", "The crystal's structure is within 0.1 Å of space group P-1.", "In our tests on oxides, the gap in r²SCAN with a U missed measured ones by 0.5 eV on average, and was about as often too wide as too narrow.", "With a U, an order of the d orbitals can distort a crystal far more than it really does."], "caution": "Some of these results are doubtful; see the notes after them.", "values": {"magnetic_order": "ferrimagnetic", "kind_of_order_is_decided_in_this_method": true, "net_moment_μB_per_formula_unit": 0.0, "site_moments_μB": {"Mn3": 3.33, "Mn4": -3.33, "Mn1": 3.4, "Mn6": -3.38, "Mn5": 4.06, "Mn2": -4.07, "O6": 0.05, "O16": 0.05, "O5": -0.07, "O7": -0.03, "O13": -0.03, "O14": 0.03, "O8": 0.03}, "list_of_orders_from_another_structure_or_filling": [{"order": "spins opposed in all of the Mn–Mn pairs at 2.98 Å, none at 5.45 Å, all at 5.80 Å and all at 6.41 Å", "energy_meV_per_magnetic_atom": -17.7}, {"order": "spins opposed in all of the Mn–Mn pairs at 2.98 Å, none at 5.45 Å, all at 5.80 Å and none at 6.41 Å", "energy_meV_per_magnetic_atom": -17.4}, {"order": "spins opposed in all of the Mn–Mn pairs at 2.98 Å, all at 5.45 Å, none at 5.80 Å and all at 6.41 Å", "energy_meV_per_magnetic_atom": -16.2}, {"order": "the ground state's order (spins opposed in all of the Mn–Mn pairs at 2.98 Å, none at 5.45 Å, none at 5.80 Å and all at 6.41 Å)", "energy_meV_per_magnetic_atom": -16.0}, {"order": "parallel spins", "energy_meV_per_magnetic_atom": 0}]}, "structure": {"cell": {"a": 5.485, "b": 6.008, "c": 10.708, "alpha": 90.37, "beta": 95.8, "gamma": 92.16}, "sites": [["Mg", "1a", 0, 0, 0], ["Mg", "1a", 0.0001, 0.5, 0.0006], ["Mg", "1a", 0.2015, 0.7557, 0.7771], ["Mg", "1a", 0.4967, 0.7464, 0.5022], ["Mg", "1a", 0.503, 0.2467, 0.4983], ["Mg", "1a", 0.7978, 0.246, 0.2232], ["Mn", "1a", 0.0002, 0.4961, 0.5012], ["Mn", "1a", 0.2018, 0.2554, 0.7711], ["Mn", "1a", 0.4995, 0.4992, 0.9997], ["Mn", "1a", 0.5002, 0.9996, 0.0002], ["Mn", "1a", 0.8, 0.7475, 0.2299], ["Mn", "1a", 0.9996, 0.9963, 0.4992], ["B", "1a", 0.3004, 0.999, 0.2591], ["B", "1a", 0.3009, 0.4901, 0.259], ["B", "1a", 0.6991, 0.9991, 0.7411], ["B", "1a", 0.7, 0.508, 0.7416], ["O", "1a", 0.0687, 0.0084, 0.1961], ["O", "1a", 0.0687, 0.4927, 0.1961], ["O", "1a", 0.1746, 0.7491, 0.5895], ["O", "1a", 0.1764, 0.2488, 0.5821], ["O", "1a", 0.2509, 0.2699, 0.975], ["O", "1a", 0.2508, 0.7706, 0.9741], ["O", "1a", 0.3335, 0.991, 0.3874], ["O", "1a", 0.3351, 0.4939, 0.3874], ["O", "1a", 0.4922, 0.0025, 0.8077], ["O", "1a", 0.4934, 0.5182, 0.8078], ["O", "1a", 0.507, 0.9991, 0.1927], ["O", "1a", 0.5076, 0.4838, 0.1924], ["O", "1a", 0.6655, 0.0021, 0.6127], ["O", "1a", 0.6655, 0.4992, 0.6133], ["O", "1a", 0.7483, 0.7289, 0.0265], ["O", "1a", 0.7491, 0.2291, 0.0261], ["O", "1a", 0.8232, 0.7425, 0.4183], ["O", "1a", 0.8252, 0.2443, 0.4109], ["O", "1a", 0.9307, 0.9912, 0.8041], ["O", "1a", 0.9321, 0.5069, 0.8047]], "relaxed_in": "r²SCAN+U (U = 1.7 eV on Mn)", "starting_structure": "a calculated one from the Materials Project"}, "ground_state": {"method": "r²SCAN+U", "program": "dft", "energy_above_hull_meV_per_atom": 10}, "notes_on_the_results": {"notes": ["By their coarse meshes of k-points, the list's energies can be several meV off.", "The runs in the list of orders had another structure, spin state or filling of the orbitals than the ground state, so their energies don't measure the coupling of its spins.", "The crystal's relaxation began in space group P2_1/m with 36 atoms in the primitive cell, and didn't keep that symmetry.", "Its opposed Mn moments are equal, as in an antiferromagnet, and it counts as ferrimagnetic only because no symmetry relates their sites. Spins are opposed in all of the Mn1–Mn6 pairs at 3.00 Å and in all of the Mn3–Mn4 pairs at 3.00 Å.", "This is the lowest state found from 30 collinear starts. The list's distances and energies, per Mn, are from rougher runs with fewer k-points, on the structure to which parallel spins first relaxed. With the two compared states relaxed and with the full k-points, this state lies 19.7 meV per Mn below parallel spins. The order that is lowest in the list ends 2.2 meV per Mn above this one. The list leaves out further states, from −15.5 up. In the list, the state at −17.4 is a metal.", "Parallel spins gain 39 meV per Mn by a distortion that changes the crystal's symmetry, to which an opposed order led, and the comparison allows for that.", "The electrons with a U may settle in several states, and this is the lowest that a search found in this cell. The orbitals with a U have less symmetry than the starting structure, and the atoms were free to follow."]}}